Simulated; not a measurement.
{"subject": "a clean grain boundary", "material": "Sn (β-tin)", "boundary": "Σ13 (320)[001] symmetric tilt boundary", "method": "Plane-wave PAW DFT in our DFT code, at 0 K, without vibrations or spin–orbit coupling. The cell is a periodic bicrystal of 84 atoms, with two equivalent boundaries about 17 Å apart. r²SCAN relaxed its atoms (to 0.01 eV/Å, from a shaken start in place of the program's test for saddles) and its third vector, with the other two held at r²SCAN's bulk lattice. The boundary's energy is the bicrystal's excess over the perfect crystal, on the same k-points in the plane. The work of separation is the energy to part one boundary into two faces in the same repeat, so it has no plastic work and no larger reconstruction. The faces are as the cut leaves them, and may keep part of the boundary. r²SCAN relaxed the faces on a coarser mesh, and their energy is on the bicrystal's. The values in PBEsol and RPBE are single points on r²SCAN's structures, scaled evenly to each method's own bulk volume. The bicrystal's mesh has 48 k-points, a Gaussian smearing of 0.15 eV is extrapolated to none, and the smooth cutoff's middle is 450 eV in r²SCAN, 450 eV in PBEsol and 450 eV in RPBE. The search for lower electronic states was on for these energies.", "search": "Potentials only proposed the structures. 14,452 trials, many with annealing, varied the grains' slide and the boundary's number of atoms, in repeats of up to 2 coincidence cells. Most ran on the learned potential NEP89, and the learned potential PET-MAD ranked the best. The first two searches, which were independent, did not end on the same energy. r²SCAN relaxed 5 candidates, and this is the lowest that ended soundly, or the simplest within 0.003 J/m² plus 0.7% of it. The cut is the weakest that the potential found among 47 flat and wavy ones, with the two weakest compared in r²SCAN.", "lab_check": "This sort missed its lab check, of clean boundaries in metals. The median of three of our higher-energy boundaries stood for a polycrystal. The energies were measured hot, and ours are at 0 K. Works of separation are unchecked.", "our_tests": "These are of samples from all our crystals. Of 62 boundaries searched again, about three times as long and from other seeds, 4 fell by 3 to 5% in energy and no other by over 1%. In 30, grains 1.7 times as thick changed the energy by 1.3% on average (at most 6.5%), and the excess volume by 0.03 Å (10% of its mean). Relaxing 13 again, with no symmetry and the program's own tolerances and test for saddles, left 12 within 0.5%, while one grain of the other transformed. On six, VASP's r²SCAN was within 3% of our DFT code's in the work of separation, and in the energy within 4%, or 0.003 J/m² for a twin of 0.02.", "doubts": ["In our r²SCAN single points α-tin lies about 0.12 eV an atom below β-tin, and the simple hexagonal form only 0.006 above, so open or wide cores may be favoured.", "Some of these results are doubtful; see the notes after them."], "geometry": {"relation": "The upper grain is the lower one turned by 180° about the boundary's normal.", "disorientation_deg": 22.6, "lower_grain's_directions": {"x": "[001]", "y": "[2-30]"}, "r²SCAN_lattice_constants_A": [5.883, 5.883, 3.189], "in_series": ["symmetric tilt about [001], at 67.4° (the tilt angle, which is 0° on (100))", "twins by 180° about the boundary's normal"]}, "boundary_energy_J_m2": {"r²SCAN": 0.279, "PBEsol": 0.225, "RPBE": 0.15}, "work_of_separation_J_m2": {"r²SCAN": 0.78, "PBEsol": 0.98, "RPBE": 0.51}, "agreement": "The methods agree on the sign of the boundary's energy, and span 46% of r²SCAN's value. The methods agree on the sign of the work of separation, and span 60% of r²SCAN's value.", "r²SCAN_plain_faces": {"about": "r²SCAN relaxed the perfect crystal's slab, 14 Å thick or more and in its smallest repeat, at the flat cut on this plane that the potential found weakest. Where the grains' planes differ, it's the mean of their two slabs. The work to those faces is the work of that cleaving less the boundary's energy. ", "work_of_cleaving_the_perfect_crystal_J_m2": 1.05, "work_of_separation_to_those_faces_J_m2": 0.77}, "r²SCAN_form": {"about": "A bond joins atoms within 4.12 Å. An atom is disturbed if its nearest shells, of twelve or more atoms, lie, as a root mean square, over a tenth of the shortest bond from their places in either grain. A hole's radius is the distance from its middle to the nearest nucleus. Counts are for one boundary.", "excess_volume_A3_per_A2": 0.08, "repeat_in_coincidence_cells": 1, "repeat's_area_A2": 67.6, "the_boundary's_plane_is": "a glide plane", "disturbed_atoms_per_nm2": 23.7, "net_bonds_missing_per_nm2": 0.0, "bonds_cut_in_separation_per_nm2": 29.6, "shortest_distances_A": {"bicrystal": {"Sn–Sn": 2.97}, "bulk": {"Sn–Sn": 3.05}}, "roomiest_hole's_radius_A": {"bicrystal": 2.58, "bulk": 2.27}}, "r²SCAN_sites": {"about": "The 10 most disturbed of the boundary's unlike sites, and then the bulk's.", "columns": ["element", "height_over_the_boundary_A", "in_each_repeat", "bonds", "shortest_bond_A", "mean_bond_A", "voronoi_volume_A3", "bader_charge_e"], "rows": [["Sn", 0.0, 2, 12, 2.97, 3.4, 26.4, 0.0], ["Sn", 0.0, 2, 8, 3.14, 3.35, 31.0, 0.02], ["Sn", 1.46, 4, 10, 2.99, 3.32, 27.7, 0.0], ["Sn", 2.7, 4, 10, 2.99, 3.39, 28.1, 0.0], ["Sn", 2.15, 4, 10, 2.97, 3.36, 27.4, -0.01], ["Sn", 3.8, 4, 10, 3.02, 3.38, 27.4, -0.01], ["Sn", 4.56, 4, 10, 3.04, 3.34, 27.3, 0.02], ["Sn", 5.23, 4, 10, 3.06, 3.42, 28.2, 0.01], ["Sn", 6.2, 4, 10, 3.03, 3.35, 27.2, -0.01], ["Sn", 7.01, 4, 10, 3.05, 3.38, 27.7, -0.01], ["Sn", "bulk", null, 10, 3.05, 3.37, 27.6, 0.0]]}, "r²SCAN_other_forms": [{"repeat_in_coincidence_cells": 2, "boundary_energy_J_m2": 0.305, "excess_volume_A3_per_A2": 0.2}, {"repeat_in_coincidence_cells": 1, "boundary_energy_J_m2": 0.311, "excess_volume_A3_per_A2": 0.09}], "r²SCAN_structure": {"about": "The relaxed bicrystal, in Cartesian Å. One boundary lies at z = 17.21, and the other at about 0.", "cell": [[3.189, 0.0, 0.0], [0.0, 21.213, 0.0], [0.0, 0.0, 34.416]], "atoms": ["Sn 0.00 8.11 0.00", "Sn 1.59 18.71 0.00", "Sn 1.59 12.16 0.00", "Sn 0.00 1.55 0.00", "Sn 1.93 5.67 1.46", "Sn 2.85 16.28 1.46", "Sn 0.85 9.97 2.15", "Sn 0.74 20.58 2.15", "Sn 1.91 13.73 2.70", "Sn 2.87 3.12 2.70", "Sn 0.40 18.05 3.80", "Sn 1.20 7.44 3.80", "Sn 1.93 0.87 4.56", "Sn 2.85 11.48 4.56", "Sn 1.27 15.48 5.23", "Sn 0.32 4.87 5.23", "Sn 2.17 9.01 6.20", "Sn 2.62 19.62 6.20", "Sn 0.49 13.12 7.01", "Sn 1.11 2.51 7.01", "Sn 1.95 17.09 7.75", "Sn 2.83 6.49 7.75", "Sn 1.14 10.61 8.60", "Sn 0.45 0.00 8.60", "Sn 1.95 4.12 9.46", "Sn 2.83 14.73 9.46", "Sn 0.49 8.09 10.20", "Sn 1.11 18.70 10.20", "Sn 2.17 12.20 11.00", "Sn 2.62 1.60 11.00", "Sn 1.27 5.74 11.98", "Sn 0.32 16.34 11.98", "Sn 2.85 9.74 12.64", "Sn 1.93 20.34 12.64", "Sn 0.40 3.17 13.41", "Sn 1.20 13.77 13.41", "Sn 1.91 7.49 14.50", "Sn 2.87 18.09 14.50", "Sn 0.74 0.63 15.06", "Sn 0.85 11.24 15.06", "Sn 1.93 15.54 15.74", "Sn 2.85 4.94 15.74", "Sn 0.00 13.11 17.21", "Sn 1.59 2.50 17.21", "Sn 1.59 9.05 17.21", "Sn 0.00 19.66 17.21", "Sn 1.26 15.54 18.67", "Sn 0.33 4.94 18.67", "Sn 2.33 11.24 19.36", "Sn 2.45 0.63 19.36", "Sn 1.28 7.49 19.91", "Sn 0.32 18.09 19.91", "Sn 2.79 3.17 21.01", "Sn 1.99 13.77 21.01", "Sn 1.26 20.34 21.77", "Sn 0.34 9.74 21.77", "Sn 1.92 5.74 22.44", "Sn 2.87 16.34 22.44", "Sn 1.02 12.20 23.41", "Sn 0.57 1.60 23.41", "Sn 2.70 8.09 24.22", "Sn 2.08 18.70 24.22", "Sn 1.24 4.12 24.95", "Sn 0.36 14.73 24.95", "Sn 2.05 10.61 25.81", "Sn 2.74 0.00 25.81", "Sn 1.24 17.09 26.67", "Sn 0.36 6.49 26.67", "Sn 2.70 13.12 27.40", "Sn 2.08 2.51 27.40", "Sn 1.02 9.01 28.21", "Sn 0.57 19.62 28.21", "Sn 1.92 15.48 29.19", "Sn 2.87 4.87 29.19", "Sn 0.34 11.48 29.85", "Sn 1.26 0.87 29.85", "Sn 2.79 18.05 30.62", "Sn 1.99 7.44 30.62", "Sn 1.28 13.73 31.71", "Sn 0.32 3.12 31.71", "Sn 2.45 20.58 32.27", "Sn 2.33 9.97 32.27", "Sn 1.26 5.67 32.95", "Sn 0.33 16.28 32.95"]}, "notes_on_the_results": {"doubts": ["The grains are distorted even in their middles (an atom's neighbours lie up to 0.17 Å from their places), so the two boundaries interact. ", "Its other forms may differ from it only in their grains' thickness."]}, "run_times": ["search for the boundary's low forms, on the learned potential NEP89 (in LAMMPS) and the learned potential PET-MAD, 4 runs: 917 to 1,181 s each on 16 vCPUs (Intel Xeon).", "r²SCAN relaxation of the bulk, in our DFT code (2 atoms): 117 s on 16 vCPUs (AMD EPYC).", "r²SCAN relaxation of one form of the boundary, with single points of it and of the perfect crystal, in our DFT code, 3 runs (84 atoms): 297 to 471 s each on 16 vCPUs (AMD EPYC, Intel Xeon).", "r²SCAN relaxation of one form of the boundary, with single points of it and of the perfect crystal, in our DFT code (166 atoms): 461 s on 32 vCPUs (AMD EPYC).", "r²SCAN relaxation of one form of the boundary, with single points of it and of the perfect crystal, in our DFT code (88 atoms): 27 s on one H100.", "r²SCAN single points of the bicrystal and the perfect crystal, in our DFT code, 3 runs (84 to 166 atoms): 25 to 35 s each on one H100.", "search for the weakest cut, on the learned potential PET-MAD (84 atoms): 57 s on 16 vCPUs (Intel Xeon).", "r²SCAN relaxation and single point of the cleaved cell, in our DFT code, 3 runs (36 to 84 atoms): 18 to 32 s each on one H100.", "PBEsol relaxation of the bulk, in our DFT code (2 atoms): 77 s on 16 vCPUs (AMD EPYC).", "PBEsol single points of the bicrystal and the perfect crystal, in our DFT code (84 atoms): 32 s on one H100.", "PBEsol single point of the cleaved cell, in our DFT code (84 atoms): 22 s on one H100.", "RPBE relaxation of the bulk, in our DFT code (2 atoms): 103 s on 16 vCPUs (AMD EPYC).", "RPBE single points of the bicrystal and the perfect crystal, in our DFT code (84 atoms): 24 s on one H100.", "RPBE single point of the cleaved cell, in our DFT code (84 atoms): 28 s on one H100.", "search for the perfect crystal's weakest flat cut, on the learned potential PET-MAD (36 atoms): 30 s on 8 vCPUs (AMD EPYC)."]}